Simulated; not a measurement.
{"formula": "InP", "space_group": "F-43m", "property": "band gap's change with temperature", "method": {"name": "the non-adiabatic theory of Allen, Heine and Cardona, with r²SCAN's electrons and harmonic phonons from displaced atoms in a supercell, and a learned potential's thermal expansion", "program": "VASP 6.6.1, with our DFT code for the Born charges, the electronic permittivity and the expansion's effect on the gap; UPET 0.3.1 for the learned potentials; phonopy 4.13.0 to test the phonons; and our own scripts for the force constants, the longest polar waves, Fröhlich's estimate and the expansion", "known_error": "In our tests on tetrahedral group IV, III–V and II–VI semiconductors, 12 slopes near 300 K were typically 12% off measurement, mostly too gentle, and 15 zero-point shifts 40% off (most against the values in Miglio et al., arXiv:2011.12765), mostly too large in size, but other crystals may err far more: in LiH the method missed nearly all of the gap's measured fall from 0 to 300 K."}, "notes": ["Each shift, and each change of the cell, is from the static crystal, whose atoms are at rest. A band edge's shift is positive upward in energy. The edges' wave vectors are the ground state's, and a real or warm crystal may order its valleys otherwise. Excitons, spin–orbit coupling and the phonons' anharmonicity are left out.", "The thermal expansion is by the quasi-harmonic approximation to first order, in the learned potential PET-OMAD, on a structure that the potential relaxed and DFT didn't. Its strains are put on the cell that is given, and DFT gives their effect on the gap.", "Such potentials' expansions are typically 10 to 20% off measurement, and sometimes far more.", "The phonons were calculated in one supercell, of 54 atoms and with one wave vector for its electrons, and interpolated to a mesh of 28×28×28, with a correction for longer polar waves.", "The interpolation has the atoms' dipoles but not their quadrupoles, which overstates the piezoelectric coupling to sound, and can steepen the gap's fall by a few hundredths of a meV/K.", "The vibrations are calculated without rVV10, in the cell that was relaxed with it.", "Fröhlich's binding, αħω, is what the field of the polar phonons alone would give a carrier at its band edge, and is only for comparison. Its mass is the square of the mean of √m over directions and over the edge's bands, a polar phonon's energy from the edge.", "The gap at 300 K is the ground state's gap plus the shift, so it has that gap's error."], "caution": "The crystal's structure or ground state is in some doubt; see the notes after the results.", "structure": {"cell": {"a": 5.886}, "sites": [["In", "4a", 0, 0, 0], ["P", "4c", 0.25, 0.25, 0.25]], "relaxed_in": "r²SCAN+rVV10", "starting_structure": "a measured one from the Crystallography Open Database"}, "values": {"slope_at_300_K_meV_per_K": -0.36, "zero_point_shift_meV": -68, "shift_at_300_K_meV": -141, "change_from_0_to_300_K_meV": -73, "band_gap_at_300_K_in_r²SCAN+rVV10_eV": 0.92, "by_vibrations_at_a_fixed_lattice": {"slope_at_300_K_meV_per_K": -0.29, "zero_point_shift_meV": -46, "shift_at_300_K_meV": -111}, "by_thermal_expansion": {"slope_at_300_K_meV_per_K": -0.06, "zero_point_shift_meV": -23, "shift_at_300_K_meV": -30}, "valence_edge_at_a_fixed_lattice": {"at": "Γ", "slope_at_300_K_meV_per_K": 0.15, "zero_point_shift_meV": 26, "shift_at_300_K_meV": 57}, "conduction_edge_at_a_fixed_lattice": {"at": "Γ", "slope_at_300_K_meV_per_K": -0.15, "zero_point_shift_meV": -20, "shift_at_300_K_meV": -54}, "frohlich_coupling": {"hole": 0.29, "electron": 0.12}, "frohlich_binding_meV": {"hole": 12, "electron": 5}, "frohlich_mass_m_e": {"hole": 0.46, "electron": 0.08}, "mean_electronic_permittivity": 9.6, "mean_static_permittivity": 12.5, "mean_polar_phonon_meV": 42, "mean_phonon_meV": 26, "rms_displacement_along_one_axis_pm": {"P": {"0 K": 4.9, "300 K": 9.8}, "In": {"0 K": 4.1, "300 K": 10.3}}, "volume_change_in_a_learned_potential_percent": {"0 K": 0.39, "300 K": 0.52}}, "measured": ["The measured band gap is 1.42 eV, at 1.3 K, by photoluminescence, on an epitaxial film, taken here to be of the form with space group F-43m (Pavesi et al., Physical Review B, 1991).", "The measured zero-point shift of the gap is −54 meV, extrapolated from the gap's measured dependence on temperature, by fitting a semi-empirical model (quoted by Magerat, thesis, 2025).", "A measured gap includes the effects of vibrations and of spin–orbit coupling, which usually narrow it, and an optical one is lower again by the exciton's binding. Where the gap is indirect, a value that isn't said to be direct or indirect may be the lowest direct gap.", "Measured: band gap 1.34 eV (298 K).", "Measured: band gap 1.35 eV (300 K).", "Measured: band gap 1.35 eV (sphalerite, at Γ).", "Measured: electronic permittivity 9.6 (300 K).", "Measured: electronic permittivity 9.61 (cubic).", "Measured: electronic permittivity 9.61 (300 K).", "Measured: static permittivity 12.37.", "Measured: static permittivity 12.6 (zincblende, 300 K).", "Measured: static permittivity 12.6 (zincblende, 298 K)."], "ground_state": {"method": "r²SCAN+rVV10", "program": "our DFT code", "energy_above_hull_meV_per_atom": 0, "band_gap_eV": 1.06, "magnetic_order": "none"}, "notes_on_the_results": {"notes": ["A second learned potential, PET-MAD, gives its own expansion, likewise of a structure that it relaxed, which moves the gap by −24 meV at 0 K and −35 meV at 300 K, with a slope of −0.081 meV/K.", "Halving that mesh moves the shifts at 0 and 300 K by 5 and 3 meV, and the slope by 0.01 meV/K.", "In VASP's runs for the vibrations, the gap between the wave vectors of the ground state's edges is 1.09 eV before any shift.", "The remaining notes are on the crystal's structure and ground state.", "At its size, the gap in r²SCAN+rVV10 is typically 20 to 40% too narrow, by our tests, and can be under half the real one."]}, "run_times": {"this_property": ["Our DFT code, r²SCAN single point (2 atoms, 432 k-points): 1 s on 4 vCPUs (Intel Xeon).", "Our DFT code, r²SCAN DFPT permittivity and Born charges with their ground state (2 atoms, 432 k-points, 1,536-point k-mesh for the field's response in a reduced basis): 64 s on 4 vCPUs (Intel Xeon).", "The learned potential PET-OMAD, relaxation, and quasi-harmonic phonons in supercells (2-atom unit cell): 28 s on 4 vCPUs (AMD EPYC).", "Our DFT code, r²SCAN+rVV10 single point, 7 runs (2 atoms, 9×9×9 k-mesh): 2 to 5 s each on 4 vCPUs (Intel Xeon), summing to 26 s.", "Our DFT code, r²SCAN+rVV10 single point with band energies, 8 runs (2 atoms, 6×6×6 k-mesh): from 2 s (bands at 32 k-points) to 11 s (bands at 1 k-point) on 4 vCPUs (Intel Xeon), summing to 35 s.", "The learned potential PET-MAD, relaxation, and quasi-harmonic phonons in supercells (2-atom unit cell): 42 s on 4 vCPUs (AMD EPYC)."]}}